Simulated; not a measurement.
{"formula": "Na2InCl5", "space_group": "Cmcm", "property": "relaxed structure and formation energy", "method": {"name": "r²SCAN+rVV10", "program": "dft"}, "notes": ["A learned potential took the relaxation's first steps, and DFT finished it. No distortion of lower symmetry was looked for, except any that an order of spins or orbitals brings, so the crystal may be unstable against one.", "The hull is built from a list of measured and predicted phases of these elements, in the same method. Most of those were relaxed by a learned potential and then loosely by DFT, which in a few left the potential's cell as it was.", "A label such as Cl1 counts that element's sites, in the structure's order.", "The formation energy is relative to bcc Na, fcc In and Cl₂ molecules.", "Our list of phases has no other structure of this formula, so none was compared.", "The gap of a halide in r²SCAN+rVV10 is typically 25 to 35% too narrow, by our tests."], "structure": {"cell": {"a": 5.311, "b": 13.129, "c": 12.726}, "sites": [["Na", "8f", 0, 0.1533, 0.0711], ["In", "4c", 0, 0.8142, 0.25], ["Cl", "4c", 0, 0.2867, 0.25], ["Cl", "8f", 0, 0.0535, 0.6155], ["Cl", "8f", 0, 0.3149, 0.6037]], "relaxed_in": "r²SCAN+rVV10", "before_relaxation": {"source": "a calculated one from the Alexandria database", "space_group": "Cmcm", "cell": {"a": 5.392, "b": 13.649, "c": 12.84}, "sites": [["Na", "8f", 0, 0.1525, 0.0724], ["In", "4c", 0, 0.8184, 0.25], ["Cl", "4c", 0, 0.287, 0.25], ["Cl", "8f", 0, 0.0515, 0.6159], ["Cl", "8f", 0, 0.307, 0.6041]]}}, "values": {"formation_energy_eV_per_atom": -1.753, "energy_above_hull_meV_per_atom": 55, "cohesive_energy_eV_per_atom": 3.19, "band_gap_eV": 3.51, "gap_is_direct": false, "least_direct_gap_eV": 3.61, "density_g_per_cm3": 2.53, "volume_Å3_per_atom": 27.73, "magnetic_order": "none", "dimensions_of_bonding": 3, "is_polar": false, "nearest_neighbours_Å": {"In–Cl": 2.44, "Na–Cl": 2.71}, "neighbours": {"Na": "6 Cl at 2.71 to 3.07 Å", "In": "6 Cl (2 at 2.44, 2 at 2.52 and 2 at 2.68 Å) [InCl₆ octahedron, angles 85 to 96°]", "Cl1": "2 In at 2.68 Å and 2 Na at 2.87 Å", "Cl2": "1 In at 2.44 Å and 2 Na at 2.71 and 2.77 Å", "Cl3": "1 In at 2.52 Å and 3 Na (2 at 2.72 and 1 at 3.07 Å)"}, "lowest_mixture_of_other_formulas": [{"formula": "Na3InCl6", "space_group": "P-31c", "share_of_atoms": 0.833, "formation_energy_eV_per_atom": -1.877, "structure_is_from": "the Materials Project"}, {"formula": "InCl3", "space_group": "C2/m", "share_of_atoms": 0.167, "formation_energy_eV_per_atom": -1.461, "structure_is_by_analogy": true}], "energy_above_that_mixture_meV_per_atom": 55}, "notes_on_the_results": {"notes": ["Through its 6 Cl, Na shares edges with 3 Na and 3 In, and corners with 3 Na (Na–Cl–Na 105 to 155°) and 1 In. Through its 6 Cl, In shares edges with 6 Na, and corners with 2 Na and 2 In (In–Cl–In 165°).", "The relaxed crystal is itself among the listed phases, one from Alexandria.", "No moments survive from a start with parallel spins.", "The band gap is indirect, from the zone-boundary point k = (0, 1, 0) to Γ. The least direct gap lies at Γ. Here k is in the reciprocal axes of the conventional cell."], "on_the_method": {"known_error": "On compounds with a large volume per atom in our tests, it missed measured formation enthalpies by 0.06 eV per atom and volumes by 1.7% on average. Its competing phases and elements may have used any of our builds. Put on one zero, their energies agreed within 0.13 meV per atom in nine of ten, but about one magnetic run in fifty ended in another state."}}, "run_times": {"relaxation_and_ground_state": ["The learned potential PET-MAD, first guess at the structure, which DFT may not use (16 atoms): 8 s on 4 vCPUs (AMD EPYC).", "r²SCAN+rVV10 single point, 2 runs (16 atoms): 14 s (80 k-points) and 21 s (24 k-points, spin-polarised) on 4 vCPUs (AMD EPYC).", "r²SCAN+rVV10 relaxation (16 atoms, 24 k-points, 6 steps): 11 s on 16 vCPUs (Intel Xeon).", "r²SCAN+rVV10 single point with band energies (16 atoms, 24 k-points, bands at 49 k-points): 8 s on 16 vCPUs (Intel Xeon).", "r²SCAN+rVV10 single point with band energies (16 atoms, 24 k-points, bands at 14 k-points): 11 s on 4 vCPUs (AMD EPYC).", "Together these used 8.7 vCPU-minutes."]}}